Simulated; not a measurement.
{"formula": "CuBe", "space_group": "Pm-3m", "property": "vacancy", "of": {"defect": "Be vacancy", "charge": 0}, "method": {"name": "r²SCAN supercell, relaxed in a fixed cell", "program": "dft", "known_error": "In 25 pure metals the vacancy's energy was 0.3 eV from the measured one on average and up to 1.1 eV off; no alloy or metallic compound was checked, and of magnetic compounds only two oxides, whose O vacancies were 0.3 and 0.9 eV too high."}, "notes": ["It is in a supercell of 64 atoms that repeats every 9.3 Å.", "In the compound the chemical potential of Be is at most its element's, and wherever it is lower, the vacancy costs less by as much."], "caution": "Some of these results are doubtful; see the notes after them.", "structure": {"cell": {"a": 2.673}, "sites": [["Cu", "1a", 0, 0, 0], ["Be", "1b", 0.5, 0.5, 0.5]], "relaxed_in": "r²SCAN", "starting_structure": "a measured one from the Crystallography Open Database"}, "values": {"formation_energy_with_its_atom_put_in_its_element_eV": 1.08, "the_same_with_no_atom_moved_eV": 1.24, "element_as": "hcp Be (space group P6_3/mmc)", "change_of_net_moment_muB": 0.0}, "ground_state": {"method": "r²SCAN", "program": "dft", "energy_above_hull_meV_per_atom": 0, "magnetic_order": "none"}, "notes_on_the_results": {"notes": ["The energy with no atom moved is rough, since it adds the gain by relaxing as found on the relaxation's coarser k-points.", "Relaxing moves the nearest atoms: 8 Cu by 0.07 Å inwards; 6 Be by 0.07 Å outwards.", "The final run's finer k-points lowered the vacancy's energy by 0.16 eV, which is included. A learned potential (PET-OMat) gave DFT its first guess, and found no other low minimum by pushing the atoms around this vacancy."]}, "run_times": {"this_property": ["The learned potential PET-OMat, relaxations of a supercell with a vacancy (63 atoms, 1 defect position): 29 s on 16 vCPUs (AMD EPYC).", "r²SCAN relaxation in a fixed cell, 2 runs (3×3×3 k-mesh, 4 steps): 23 s (63 atoms) and 24 s (64 atoms) on 16 vCPUs (Intel Xeon).", "r²SCAN single point, 3 runs (63 atoms): from 23 s (3×3×3 k-mesh, spin-polarised) to 47 s (7×7×7 k-mesh) on 16 vCPUs (Intel Xeon), summing to 97 s.", "r²SCAN single point, 3 runs: from 3 s (2 atoms, 864 k-points) to 16 s (63 atoms, 3×3×3 k-mesh) on 4 vCPUs (Intel Xeon 6975P-C), summing to 23 s.", "Together these used 48 vCPU-minutes.", "Its runs, timed or not, include those on the perfect crystal, but not any shared ones behind its element's energy."]}}